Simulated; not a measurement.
{"formula": "Ca2Ru2O7", "space_group": "Fd-3m", "property": "magnetocrystalline anisotropy and orbital moments", "method": {"name": "r²SCAN with spin–orbit coupling, in the projected form, by second variation, without the spins' canting", "program": "dft", "known_error": "On insulators with first-row d³ or high-spin d⁵ ions in our tests, it missed the measured anisotropy by up to 0.35 meV per magnetic atom. On eight of those in the DFT code, second variation missed by up to 0.13 meV, which was half of that crystal's measured value, and gave the wrong sign for one with a tiny anisotropy. r²SCAN has no unique form for spins that can tilt. On 60 random magnets with small cells, in the DFT code but with older PAW data and coarser k-meshes, the spin–orbit part in its multicollinear form, which we trust less, differed from the projected form's by a median of 21%, and had the other sign for 6."}, "notes": ["These values belong to the calculated collinear order, which may well not be the real one, and another order would have others.", "With 4d and 5d ions we have set three insulators against measurements, whose sizes are uncertain by a factor of two or three. For SrRu₂O₆ and NaOsO₃ r²SCAN gave the measured easy axis, but a smaller size, by up to about five times, or fifteen with canting left out. For (NH₄)₂ReF₆, with rubidium standing in for its ammonium, it gave about twice the size that a powder's susceptibility suggests, and the other sign.", "The anisotropy is for 0 K, and includes the dipolar energy. We haven't tested the orbital moments against measurements.", "An element's sites are numbered as they come in the structure.", "The remaining notes are on the crystal's structure and ground state.", "A real form can lie above another if it is made at high pressure or temperature. DFT can also misrank two forms, as r²SCAN puts rutile above anatase, and hcp Co above bcc.", "r²SCAN can choose the wrong magnetic order, or give one to a crystal that really has none."], "caution": "The crystal's structure or ground state is in some doubt; see the notes after the results.", "structure": {"origin_choice": 2, "cell": {"a": 10.196}, "sites": [["Ca", "16c", 0, 0, 0], ["Ru", "16d", 0.5, 0.5, 0.5], ["O", "8a", 0.125, 0.125, 0.125], ["O", "48f", 0.4311, 0.125, 0.125]], "relaxed_in": "r²SCAN", "starting_structure": "a calculated one from the Materials Project"}, "values": {"anisotropy_constant_MJ_per_m3": 0.22, "anisotropy_energy_meV_per_magnetic_atom": 0.09, "easy_axis": "c", "direction_is_clear_of_the_known_error": false, "orbital_moments_μB": {"spins along c": {"Ru": -0.008, "O2": 0.005}, "spins along [110]": {"Ru": -0.008, "O2": 0.006}}}, "ground_state": {"method": "r²SCAN", "program": "dft", "energy_above_hull_meV_per_atom": 9, "magnetic_order": "antiferromagnetic"}, "notes_on_the_results": {"notes": ["In the calculated order, spins are opposed in 2/3 of the Ru–Ru pairs at 3.60 Å. The real crystal's pattern can be another.", "Spin–orbit coupling is added to the collinear state by second variation. In r²SCAN the spin moments within atomic spheres are Ru ±1.37; O2 ±0.16 and 0.00 μB. Without spin–orbit coupling, and on a rough k-mesh, the gap is about 0.2 eV.", "The easy axis comes out as c. Spins at right angles to it, along [110], cost 0.090 meV per magnetic atom more, so K = 0.218 MJ/m³, to within about 0.004 from the k-points and their smearing. In our tests on insulators semilocal functionals have missed by as much as this K, so which direction is easiest is in some doubt. The order has less symmetry than the crystal, and this is for the domain whose spins are reversed by the shortest step along [011] and kept by that along [110].", "In meV per magnetic atom, the energy along [110] less that along c is made of +0.080 from spin–orbit coupling in second variation and +0.010 from the dipolar fields between the atoms (without a sample's shape). Half the change in each element's spin–orbit energy is Ca −0.002, Ru +0.085, O −0.004. That splits what two elements cause together equally between them, and would add up to the first part if second order were exact.", "Orbital moments are means over a site's atoms, projected on orthogonalised (Löwdin) atomic orbitals, in second variation, and positive where parallel to the atom's spin.", "The dipolar part is summed over the spin density of the run without spin–orbit coupling. It leaves out each atom's field on itself, taking an atom to be all the points that lie nearest to it.", "In its projected form, r²SCAN sees the spin density only along the direction that is being tested, so a tilt of the spins away from that direction has no exchange field. Symmetry lets the spins cant when they lie along some of these directions. The projected form leaves out the energy of that canting, which can exceed the whole anisotropy, and reverse its sign. Second variation in the multicollinear form, which includes canting but can also give an ion a false anisotropy, above all one of spin ½, would make the whole energy along [110] less that along c +0.131 meV per magnetic atom, in place of +0.090.", "The finest k-mesh has 256 points, with a smearing of 0.05 eV. The directions are compared by their free energies at that smearing. The PAW data and the cutoff, of 594 eV, are the defaults of the DFT code.", "The remaining notes are on the crystal's structure and ground state.", "The crystal lies 9 meV per atom above another structure of this formula, one built by analogy with a form of Ca₂Os₂O₇, in space group Ima2.", "In its magnetic order, a distortion shifts atoms by up to 0.05 Å, which is averaged out in the structure that is given.", "Without a U, the gap in r²SCAN of a compound with moments on an open d shell can be several times too narrow.", "The ground state leaves out spin–orbit coupling, which is strong on Ru, and can change or remove the moments, and with them the order and any gap."]}, "run_times": {"this_property": ["r²SCAN single point (44 atoms, 32 k-points, spin-polarised): 14 s on 8 vCPUs (Intel Xeon).", "NumPy and SciPy, dipolar sum over the spin density: 16 s on 8 vCPUs (Intel Xeon).", "r²SCAN single point with force-theorem magnetic anisotropy, continued from the converged state, 3 runs (44 atoms, 32 k-points, spin-polarised): from 90 s to 5.9 min (256-point k-mesh for the non-self-consistent bands) on 8 vCPUs (Intel Xeon), summing to 11 min.", "Together these used 96 vCPU-minutes."]}}